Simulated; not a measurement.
{"step": "CH3C* → CH2C* + H*", "face": "Mo(110)", "about": "Part of a network of reactions for the thermal atomic layer deposition of Mo on itself. The slab was cut from the crystal at rev-vdW-DF2's lattice (a = 3.149 Å), and is 6.7 Å thick, with its lowest 50% of atoms held. In rev-vdW-DF2's tests of this slab with Cl, CO and an adatom, a finer k-mesh than the energies' moved an energy of adsorption by up to 0.03 eV (1.5%), a wider cell (where the site was the same) by 0.02 eV (0.8%), and more held layers by 0.02 eV (0.9%), where the percentages are of those energies' mean size. ", "method": "Plane-wave PAW DFT in our DFT code. rev-vdW-DF2 made the structures and vibrations, from starts that learned potentials proposed, and r²SCAN+rVV10, optB88-vdW and RPBE are single points on those structures. optB88-vdW is close kin to rev-vdW-DF2, so their agreement shows little, and RPBE has no dispersion, so it binds large fragments too weakly. A star marks what is adsorbed. Each fragment is alone in its cell on a clean face, where a film that grows is crowded and rough. Energies are electronic, with no zero-point energy unless they say so. The slab is Mo64, with its lowest 32 atoms held, in a cell of 1.12 nm² by 22.5 Å, with a dipole correction. Its k-mesh is 2×2 shifted for structures and 3×3 for energies, which are extrapolated from a Gaussian smearing of 0.2 eV. Each energy had a search for lower electronic states. rev-vdW-DF2's also tested for a magnet, and the other methods have spin only where it found one. Wavenumbers are with the slab held still, so by the reduced mass the stretch of a bond to one of its atoms is too low, by up to about half where that atom is much the lighter. Reactants and products are each at their lowest found, and apart, from runs that aren't among those timed here. Atoms count as bonded within 1.22 times the sum of their covalent radii plus 0.1 Å, and hollows of different stacking aren't told apart.", "search": "The learned potential PET-MAD began 18 scans and 40 guesses with the bonds half made, and refined the lowest, which it also tried at 24 other places. Another learned potential climbed from 32 copies of the lowest tops. DFT tried 4 of the lowest paths, and a lower one may exist. Moves between sites and conformers are taken to be faster than the step. One calculator jumped between all these structures, which is the likely cause of any warning on its trajectory's energy.", "known_errors": ["Against 15 barriers of small molecules on Ru, Rh, Ir and NiAl, derived from measurements (three are those of functionals that match molecular beams, one of them RPBE), the mean absolute error was 0.41 eV (46% of the mean size) in rev-vdW-DF2, 0.50 (55%) in r²SCAN+rVV10, 0.35 (39%) in optB88-vdW and 0.16 (18%) in RPBE. On average rev-vdW-DF2 put the 7 from the gas 0.56 eV (77%) too low, the 5 splittings on the surface 0.29 eV (31%) too low and the 3 recombinations 0.28 eV (22%) too high. In rev-vdW-DF2, 29 differences between them of over 0.2 eV (0.87 on average) were 58% off, and 86% had the right sign. So rev-vdW-DF2 missed our pass mark (0.2 eV and 25%, with differences under 50% off and 85% right in sign). RPBE met it. Trends between faces are barely tested. No measured case had a halogen, a precursor or a large ligand, or was on Mo or a silicide.", "A random 162 steps were searched again on PET-MAD alone, about three times as hard and from another seed. In rev-vdW-DF2 its top was over 0.1 eV lower (about 14% of a typical barrier) in 24, and that much higher in 11. Only 10 of the lower ones were converged saddles that lead to the products, and those were at most 0.5 eV lower.", "As a test of the program alone, VASP made r²SCAN+rVV10 single points on the same structures for 1099 steps of smaller fragments without spin. Its barriers differed from our DFT code's by a mean 0.004 eV (0.6% of their mean size), and by at most 0.03."], "outcome": "The top is a saddle that was converged on DFT's forces, with a negative curvature along its mode. DFT relaxations from its two sides gave the structures before and after it. Those could stop at 0.05 eV/Å, so either may be a shelf and no true minimum.", "top_above_the_reactants_eV": {"rev-vdW-DF2": 0.54, "r²SCAN+rVV10": 0.55, "optB88-vdW": 0.6, "RPBE": 0.68, "range": "0.14 eV, 24% of their mean size (0.06 eV without RPBE)"}, "reaction_energy_eV": {"rev-vdW-DF2": -0.14, "r²SCAN+rVV10": -0.2, "optB88-vdW": -0.08, "RPBE": 0.08, "range": "0.28 eV, 224% of their mean size (0.12 eV without RPBE)", "signs": "differ, but only by RPBE's"}, "rates": {"about": "By transition-state theory, at kT/h over the highest in free energy of the top and the two sides, with no tunnelling, diffusion or count of equivalent paths. Where two fragments meet, a constant is per site, and is to be multiplied by both coverages. The adsorbate's atoms vibrate harmonically on a rigid slab, with imaginary modes and those under 50 cm⁻¹ raised to that, which understates the entropy of what is loosely bound.", "°C": [200, 300, 400], "forward": {"rev-vdW-DF2_zero_point_change_to_the_top_eV": -0.14, "rev-vdW-DF2_prefactor_over_the_top_at_300_°C_per_s": "1.9e+12", "log10_rate_constant_per_s": {"rev-vdW-DF2": [8.0, 8.7, 9.3], "r²SCAN+rVV10": [7.9, 8.7, 9.3], "optB88-vdW": [7.3, 8.2, 8.9], "RPBE": [6.5, 7.6, 8.3], "range": [1.5, 1.1, 1.0], "range_without_RPBE": [0.7, 0.5, 0.4]}}, "backward": {"rev-vdW-DF2_zero_point_change_to_the_top_eV": 0.02, "rev-vdW-DF2_prefactor_over_the_top_at_300_°C_per_s": "1.7e+13", "log10_rate_constant_per_s": {"rev-vdW-DF2": [5.8, 7.1, 8.1], "r²SCAN+rVV10": [5.1, 6.5, 7.6], "optB88-vdW": [5.8, 7.2, 8.1], "RPBE": [6.7, 7.9, 8.7], "range": [1.6, 1.4, 1.1], "range_without_RPBE": [0.7, 0.7, 0.5]}}}, "in_rev-vdW-DF2": {"apart": {"CH3C*": "C to 4 Mo", "CH2C*": "C to 3 Mo; C to 2 Mo", "H*": "H to 3 Mo"}, "along_the_path": {"before": {"eV_against_the_top_on_the_structures_mesh": -0.52, "parting_C2–H5_Å": 1.1, "bonded": "C to 4 Mo"}, "top": {"eV_against_the_top_on_the_structures_mesh": 0.0, "parting_C2–H5_Å": 1.61, "bonded": "C to 3 Mo; C to 1 Mo; H to 1 Mo"}, "after": {"eV_against_the_top_on_the_structures_mesh": -0.57, "parting_C2–H5_Å": 2.76, "bonded": "C to 3 Mo; C to 1 Mo; H to 3 Mo"}}, "at_the_top": {"bonds_to_the_slab_Å": {"C1–Mo(s)": [2.04, 2.13, 2.39], "C2–Mo(s)": [2.37], "H5–Mo(s)": [1.82]}, "own_bonds_Å": {"C1–C2": 1.43, "C2–H3": 1.1, "C2–H4": 1.1}, "bader_charge_e": -1.07, "bader_charges_e": {"C1": -0.87, "C2": -0.1, "H3": 0.04, "H4": 0.05, "H5": -0.19}, "work_function_eV": {"clean": 4.84, "with_it": 4.57}, "d_band_centre_of_the_bonded_atoms_when_clean_eV": -0.21, "largest_move_of_a_slab_atom_Å": 0.14, "wavenumbers_cm-1": "949i 105 168 300 426 460 514 839 1002 1030 1204 1415 1624 2955 3024", "structure_Å": "C1 0.00 0.00 1.34; C2 0.85 0.58 2.34; H3 1.57 -0.07 2.85; H4 0.46 1.38 2.98; H5 2.09 1.35 1.64; Mo(s) -0.76 -1.39 0.06; Mo(s) -1.63 1.19 0.07; Mo(s) 1.13 1.29 0.09"}}, "run_times": ["a search for a fragment's poses with the learned potential PET-MAD (69 atoms): 69 s on 16 vCPUs (AMD EPYC).", "a search for a step's saddles with the learned potential PET-MAD (69 atoms): 294 s on 16 vCPUs (AMD EPYC).", "rev-vdW-DF2 search for a saddle and its ends in our DFT code, with the learned potential PET-MAD choosing the steps, 2 runs (69 atoms): 512 to 583 s each on 16 vCPUs (AMD EPYC).", "rev-vdW-DF2 relaxation of a slab in our DFT code (64 atoms): 29 s on 16 vCPUs (AMD EPYC).", "rev-vdW-DF2 single point on a slab in our DFT code, with a search for lower electronic states, 3 runs (64 to 69 atoms): 19 to 244 s each on 16 vCPUs (AMD EPYC).", "r²SCAN+rVV10 single point on a slab in our DFT code, with a search for lower electronic states, 2 runs (64 to 69 atoms): 110 to 123 s each on 16 vCPUs (AMD EPYC).", "optB88-vdW single point on a slab in our DFT code, with a search for lower electronic states, 2 runs (64 to 69 atoms): 37 to 46 s each on 16 vCPUs (AMD EPYC).", "RPBE single point on a slab in our DFT code, with a search for lower electronic states, 2 runs (64 to 69 atoms): 31 to 32 s each on 16 vCPUs (AMD EPYC).", "searches for saddles and their ends with a learned potential, and not DFT (69 atoms): 22 s on one shared H100.", "rev-vdW-DF2 force constants of an adsorbate by finite differences in our DFT code (69 atoms): 322 s on 16 vCPUs (AMD EPYC)."]}